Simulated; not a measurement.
{"formula": "Rb3InH6", "space_group": "Cmc2_1", "property": "relaxed structure and formation energy", "method": {"name": "r²SCAN", "program": "dft", "known_error": "On compounds other than oxides and halides in our tests, it missed measured formation enthalpies by 0.06 eV per atom and volumes by 1.6% on average. Its competing phases and elements may have used any of our builds. Put on one zero, their energies agreed within 0.13 meV per atom in nine of ten, but about one magnetic run in fifty ended in another state."}, "notes": ["DFT took every step of the relaxation. No distortion of lower symmetry was looked for, except any that an order of spins or orbitals brings, so the crystal may be unstable against one.", "The hull is built from a list of measured and predicted phases of these elements, in the same method. Most of those were relaxed by a learned potential and then loosely by DFT, which in a few left the potential's cell as it was.", "The formation energy leaves out zero-point energy, which matters with so much hydrogen.", "A label such as Rb1 counts that element's sites, in the structure's order.", "The formation energy is relative to bcc Rb, tetragonal In and H₂ molecules.", "Our list of phases has no other structure of this formula, so none was compared.", "The gap in r²SCAN is typically 20 to 30% too narrow, by our tests."], "caution": "Some of these results are doubtful; see the notes after them.", "values": {"formation_energy_eV_per_atom": -0.138, "energy_above_hull_meV_per_atom": 61, "cohesive_energy_eV_per_atom": 2.0, "band_gap_eV": 3.18, "gap_is_direct": false, "least_direct_gap_eV": 3.25, "density_g_per_cm3": 2.69, "volume_Å3_per_atom": 23.33, "magnetic_order": "none", "dimensions_of_bonding": 3, "is_polar": true, "nearest_neighbours_Å": {"In–H": 1.76, "Rb–H": 2.81}, "neighbours": {"Rb1": "7 H at 2.90 to 3.19 Å", "Rb2": "6 H at 2.81 to 3.10 Å", "In": "4 H (2 at 1.76 and 2 at 1.78 Å) [InH₄ tetrahedron, angles 105 to 112°]", "H1": "1 In at 1.76 Å and 1 Rb at 2.90 Å", "H2": "1 In at 1.76 Å and 2 Rb at 3.10 Å", "H3": "1 In at 1.78 Å and 3 Rb (1 at 2.85, 1 at 2.99 and 1 at 3.19 Å)", "H4": "5 Rb at 2.81 to 3.08 Å"}, "shortest_distances_of_other_pairs_Å": {"Rb–In": 3.85, "Rb–Rb": 3.88}, "lowest_mixture_of_other_formulas": [{"formula": "RbH", "space_group": "Fm-3m", "share_of_atoms": 0.4, "formation_energy_eV_per_atom": -0.257, "structure_is_from": "the Materials Project"}, {"formula": "RbInH2", "space_group": "Cmcm", "share_of_atoms": 0.4, "formation_energy_eV_per_atom": -0.24, "structure_is_from": "OQMD"}, {"formula": "H2", "share_of_atoms": 0.2}], "energy_above_that_mixture_meV_per_atom": 61, "lower_form_from_a_second_start": {"space_group": "Cmc2_1", "cell": {"a": 13.552, "b": 7.928, "c": 7.843}, "sites": [["Rb", "4a", 0, 0.0483, 0], ["Rb", "8b", 0.2868, 0.2121, -0.0101], ["In", "4a", 0, 0.454, 0.79], ["H", "4a", 0, 0.3249, 0.604], ["H", "4a", 0, 0.3275, 0.2529], ["H", "8b", 0.1066, 0.3935, 0.9068], ["H", "8b", 0.1692, 0.002, 0.2391]]}}, "structure": {"cell": {"a": 13.114, "b": 9.361, "c": 7.602}, "sites": [["Rb", "4a", 0, 0.0404, 0], ["Rb", "8b", 0.2227, 0.3493, 0.1123], ["In", "4a", 0, 0.3579, 0.6785], ["H", "4a", 0, 0.2688, 0.4754], ["H", "4a", 0, 0.4557, 0.1519], ["H", "8b", 0.1076, 0.2993, 0.8005], ["H", "8b", 0.1649, 0.0702, 0.2702]], "relaxed_in": "r²SCAN", "before_relaxation": {"source": "a calculated one from the Alexandria database", "space_group": "Cmc2_1", "cell": {"a": 12.97, "b": 9.447, "c": 7.415}, "sites": [["Rb", "4a", 0, 0.0394, 0], ["Rb", "8b", 0.2191, 0.3527, 0.1146], ["In", "4a", 0, 0.3519, 0.6682], ["H", "4a", 0, 0.269, 0.455], ["H", "4a", 0, 0.4616, 0.1502], ["H", "8b", 0.1088, 0.2904, 0.7935], ["H", "8b", 0.1665, 0.0726, 0.2685]]}}, "notes_on_the_results": {"notes": ["Started from a learned potential's guess instead, DFT relaxes the crystal into another form, with space group Cmc2_1 and 21.07 Å³ per atom, which is 24 meV per atom lower, and which the energy above the hull doesn't count.", "Neighbours in that form: Rb1 has 9 H at 2.97 to 3.55 Å. Rb2 has 8 H (7 at 2.91 to 3.08 and 1 at 3.45 Å). In has 4 H (1 at 1.76 and 3 at 1.78 Å) [InH₄ tetrahedron, angles 106 to 116°]. H1 and H3 have 1 In at 1.78 Å and 3 Rb at 2.91 to 3.18 Å. H2 has 1 In at 1.76 Å and 4 Rb (1 at 2.97, 2 at 3.45 and 1 at 3.55 Å). H4 has 6 Rb at 2.98 to 3.10 Å. The shortest Rb–In distance is 3.61 Å, Rb–Rb 3.93 Å and In–In 3.99 Å.", "The other values and the later notes are of the crystal, and not of that form.", "No moments survive from a start with parallel spins.", "The band gap is indirect, from the zone-boundary point k = (0.5, 0.5, 0) to Γ. The least direct gap lies at Γ. Here k is in the reciprocal axes of the conventional cell."]}, "run_times": {"relaxation_and_ground_state": ["The learned potential PET-MAD, first guess at the structure, which DFT may not use (20 atoms): 15 s on 4 vCPUs (AMD EPYC).", "r²SCAN single point, 2 runs (20 atoms, 3×3×3 k-mesh, spin-polarised): 28 to 33 s each on 4 vCPUs (Intel Xeon).", "r²SCAN single point (20 atoms, 105 k-points): 11 s on 16 vCPUs (Intel Xeon).", "r²SCAN relaxation, 4 runs (20 atoms): from 10 s (3×3×3 k-mesh, 2 steps) to 30 s (3×3×3 k-mesh, 15 steps) on 16 vCPUs (Intel Xeon), summing to 75 s.", "r²SCAN relaxation (20 atoms, 16 k-points, 3 steps): 7 s on 4 vCPUs (AMD EPYC).", "r²SCAN single point with band energies (20 atoms, 3×3×3 k-mesh, bands at 33 k-points): 10 s on 16 vCPUs (Intel Xeon).", "r²SCAN single point with band energies (20 atoms, 3×3×3 k-mesh, bands at 9 k-points): 8 s on 4 vCPUs (AMD EPYC).", "Together these used 32 vCPU-minutes."]}}